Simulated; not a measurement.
{"formula": "LaY3Pd2", "space_group": "Pmc2_1", "property": "Bader charges", "method": {"name": "r²SCAN, with Bader's analysis of the density", "program": "our DFT code", "known_error": "In our tests on over 100 crystals, our DFT code's and VASP's mean charges of an element differed by 0.01 e in the median, and by about 0.3 e at most, in perchlorates, where our DFT code's match a calculation with all the electrons."}, "notes": ["Sites are numbered by element in the order of the structure's list, and are given only where an element's atoms differ by 0.05 e or more.", "A Bader charge is not an oxidation state: in a salt it's usually smaller, and in an alloy it also counts how the atoms share the space.", "Our own script averages the atoms' charges, and gives any maximum of the density on a bond between two like atoms of a non-metal or metalloid to those atoms.", "Electrons between the atoms, as in an electride, count as an atom's unless the density has a maximum there."], "structure": {"cell": {"a": 5.002, "b": 8.863, "c": 7.166}, "sites": [["La", "2a", 0, 0.0825, 0], ["Y", "2a", 0, 0.3408, 0.3722], ["Y", "2b", 0.5, 0.1707, 0.6509], ["Y", "2b", 0.5, 0.4257, 0.0285], ["Pd", "2a", 0, 0.3412, 0.77], ["Pd", "2b", 0.5, 0.1689, 0.2609]], "relaxed_in": "r²SCAN", "starting_structure": "a calculated one from the Alexandria database"}, "values": {"mean_charges_e": {"La": 1.02, "Y": 1.38, "Pd": -2.58}, "charges_of_unlike_sites_e": {"Pd1": -2.64, "Pd2": -2.53}, "mean_basin_volumes_Å3": {"La": 26.6, "Y": 19.0, "Pd": 37.6}}, "ground_state": {"method": "r²SCAN", "program": "our DFT code", "energy_above_hull_meV_per_atom": 24, "magnetic_order": "none"}, "run_times": {"this_property": ["Our DFT code, r²SCAN single point with Bader charges (12 atoms, 280 k-points): 22 s on 16 vCPUs (AMD EPYC)."]}}